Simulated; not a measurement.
{"formula": "Ca3Ga4Ge2", "space_group": "C2/m", "property": "Bader charges", "method": {"name": "r²SCAN, with Bader's analysis of the density", "program": "our DFT code", "known_error": "In our tests on over 100 crystals, our DFT code's and VASP's mean charges of an element differed by 0.01 e in the median, and by about 0.3 e at most, in perchlorates, where our DFT code's match a calculation with all the electrons."}, "notes": ["Sites are numbered by element in the order of the structure's list, and are given only where an element's atoms differ by 0.05 e or more.", "A Bader charge is not an oxidation state: in a salt it's usually smaller, and in an alloy it also counts how the atoms share the space.", "Our own script averages the atoms' charges, and gives any maximum of the density on a bond between two like atoms of a non-metal or metalloid to those atoms.", "Electrons between the atoms, as in an electride, count as an atom's unless the density has a maximum there."], "values": {"mean_charges_e": {"Ca": 1.39, "Ga": -0.49, "Ge": -1.11}, "charges_of_unlike_sites_e": {"Ga1": -0.43, "Ga2": -0.55}, "mean_basin_volumes_Å3": {"Ca": 14.9, "Ga": 24.3, "Ge": 30.1}}, "structure": {"cell": {"a": 11.487, "b": 4.191, "c": 8.483, "beta": 98.31}, "sites": [["Ca", "2a", 0, 0, 0], ["Ca", "4i", 0.3284, 0, 0.3366], ["Ga", "4i", 0.0316, 0, 0.3687], ["Ga", "4i", 0.2634, 0, 0.9354], ["Ge", "4i", 0.3802, 0, 0.7142]], "relaxed_in": "r²SCAN", "starting_structure": "a calculated one from the Alexandria database"}, "ground_state": {"method": "r²SCAN", "program": "our DFT code", "energy_above_hull_meV_per_atom": 4, "magnetic_order": "none"}, "run_times": {"this_property": ["Our DFT code, r²SCAN single point with Bader charges (9 atoms, 480 k-points): 13 s on 16 vCPUs (AMD EPYC)."]}}